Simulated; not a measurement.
{"formula": "LaAs2", "space_group": "Cc", "property": "point defect", "of": {"defect": "O on As's site", "site": ["As", "4a", 0.2029, 0.3772, 0.0967]}, "method": {"name": "r²SCAN supercell at one k-point, searched from several starting structures in PBEsol, corrected for its size, and set against HSE06's band edges", "program": "VASP 6.6.1, with our DFT code for the band edges and the permittivity, and pydefect 0.10.1 for the correction"}, "notes": ["O₂ is taken as no richer than at 1000 K and 1 bar, and all else is at 0 K.", "Only the nearest neighbours are listed, so longer bonds may be left out."], "caution": "Some of these results are doubtful; see the notes after them.", "structure": {"cell": {"a": 12.981, "b": 14.556, "c": 9.155, "beta": 134.81}, "sites": [["La", "4a", 0, 0.0405, 0], ["La", "4a", 0.1048, 0.4584, 0.304], ["La", "4a", 0.1833, 0.2218, 0.6023], ["La", "4a", 0.3898, 0.1973, 0.2067], ["As", "4a", 0.0803, 0.1286, 0.7864], ["As", "4a", 0.2029, 0.3772, 0.0967], ["As", "4a", 0.2926, 0.1274, 0.4276], ["As", "4a", 0.3136, 0.0256, 0.6752], ["As", "4a", 0.3201, 0.3735, 0.9687], ["As", "4a", 0.3947, 0.3725, 0.6937], ["As", "4a", 0.479, 0.1188, 0.9879], ["As", "4a", 0.4858, 0.2477, 0.6289]], "relaxed_in": "r²SCAN", "starting_structure": "a measured one from the Crystallography Open Database"}, "values": {"host_band_gap_eV": 1.05, "stable_charges": [1, -1], "transition_levels": [{"charges": "+1/-1", "above_valence_band_eV": 0.68, "below_conduction_band_eV": 0.37}], "formation_energy_with_fermi_level_at_valence_band_top_eV": {"+1": 0.98, "0": 1.97, "-1": 2.35}, "formation_energy_with_fermi_level_in_mid_gap_eV": 1.51, "growth_for_these_energies": {"favours_the_defect": "most", "chemical_potentials_from_elements_at_0_K_eV": {"O": -3.89, "As": 0.0}, "in_equilibrium_with": ["solid LaAsO from Alexandria"]}, "capture_of_a_carrier": {"charge_before": 0, "captures": "electron", "zero_phonon_line_eV": 0.68, "relaxation_energy_eV": 0.45, "mean_phonon_energy_meV": 13, "huang_rhys_factor": 34.8, "classical_barrier_to_nonradiative_capture_eV": 0.03, "emission_peak_if_radiative_eV": null, "emission_width_at_300_K_eV": null}}, "ground_state": {"method": "r²SCAN", "program": "our DFT code", "energy_above_hull_meV_per_atom": 0, "magnetic_order": "none"}, "notes_on_the_results": {"notes": ["Charges from +1 to −1 were calculated, in a supercell of 48 atoms whose images lie 9.8 Å apart. There, at one mean-value k-point, away from Γ, VASP relaxed twelve defect structures with PBEsol, and then, with r²SCAN, the best at each charge that the defect held. A relaxation stops, often at its first step in the second functional, once it is predicted to gain under 4 meV more in the first or 8 meV in the second, and that gain is counted. One that runs out of steps may have up to 50 meV left. The size correction (after Kumagai and Oba) uses a static permittivity of 25 to 26 by axis. Of three sites it is on the one that is lowest at a charge of +1, by 1.98 and 2.17 eV in PBEsol. Its other charges were started only there, and on another site its levels may differ. Of the eight sites that As has, only three were calculated.", "Aligned by the mean electrostatic potential, HSE06's valence-band top lies 0.16 eV below r²SCAN's, and its conduction-band bottom 0.09 eV above r²SCAN's, whose gap is 0.80 eV with the supercell's settings. Unless it is said below, a deep level stays put while those edges move, so its depth changes by that edge's shift.", "The level (+1/−1) takes more than one electron at once (negative U), and there the charge 0 lies 0.31 eV higher.", "At a charge of +1, it has 3 La at 2.31 to 2.45 Å, where As had 1 As at 2.49 Å (of which 1 As is now 3.57 Å away), and lies 1.1 Å off the site. At a charge of −1, it has 3 La at 2.33 Å, where As had 1 As at 2.49 Å (of which 1 As is now 3.06 Å away), and lies 1.3 Å off the site, and one As atom has moved 0.7 Å towards the defect's site.", "At a charge of 0 the defect can capture an electron from the conduction-band bottom, which frees 0.68 eV. The atoms then move, by 7.2 amu^½ Å in mass-weighted distance, and give 0.45 eV to phonons, so the emission peaks at 0.23 eV. By the forces that set off that motion, the phonons' mean energy is 13 meV, and so the Huang–Rhys factor is 35. That makes the band 0.18 eV wide at half its height in the cold, and 0.36 eV at 300 K. The two states' parabolas cross 0.03 eV up, which is the classical barrier to capture without light. Any error in HSE06's gap passes into these energies. This capture is at the level (0/−1), 0.38 eV above the valence-band top and 0.68 eV below the conduction-band bottom. That isn't among the levels above, since the state at a charge of 0 misses being stable by 0.31 eV where it comes nearest. In that state, with one unpaired electron and 35% of the atoms' spin on one As, it has 3 La at 2.32 to 2.38 Å, where As had 1 As at 2.49 Å (of which 1 As is now 3.42 Å away), and lies 1.2 Å off the site. Stiff modes rule the phonons' mean energy, so the Huang–Rhys factor is a lower bound. By these energies so much of what the capture frees goes to phonons that it would hardly give light, so its peak and width are only for information. In our tests in GaN, this method's emission peaks were 0.15 to 0.9 eV too low.", "Much of the conduction-band bottom lies on La, whose 4f levels r²SCAN misplaces, so the defect's levels are less sure than usual.", "Another form of this crystal is 1 meV per atom lower, so this one may be unstable to a distortion that this supercell can't hold.", "The remaining notes are on the crystal's structure and ground state.", "At its size, the gap in r²SCAN is typically 20 to 40% too narrow, by our tests, and can be under half the real one."], "on_the_method": {"known_error": "Twenty donors' levels were 0.15 eV from measured ones on average, but the seven deeper than 0.1 eV were 0.4 off and the worst 1.4; formation energies were 0.5 eV off for Schottky and Frenkel pairs, nearly all in halides, and a like calculation of neutral oxygen vacancies was 0.8 eV off."}}, "run_times": {"this_property": ["Our DFT code, r²SCAN single point (24 atoms, 16 k-points): 32 s on 4 vCPUs (Intel Xeon).", "Our DFT code, HSE06 single point with band energies (24 atoms, 3×3×3 k-mesh, bands at 3 k-points): 11 min on 32 vCPUs (Intel Xeon).", "Our DFT code, r²SCAN single point with band energies (24 atoms, 36 k-points, bands at 4 k-points): 29 s on 16 vCPUs (Intel Xeon).", "Our DFT code, r²SCAN DFPT Γ-point phonons, permittivity and Born charges with their ground state (24 atoms, 48 k-points, further k-points of its own for the field's response): 14 min on 16 vCPUs (Intel Xeon).", "pydefect, finite-size charge corrections, 13 runs: 2 to 3 s each on 4 vCPUs, summing to 28 s.", "Its runs, timed or not, include those on the perfect crystal, and any on an element, but not those behind its hull of competing phases."]}}